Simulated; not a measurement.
{"formula": "Mg2SnGeN4", "space_group": "Pmn2_1", "property": "shifts of the vibrations at Γ with pressure", "method": {"name": "harmonic modes at Γ, from force constants by perturbation theory in r²SCAN, in cells with 2% less and more volume, with the shape and atoms relaxed", "program": "The DFT code, with our own scripts for the modes and their slopes", "known_error": "In our tests on 14 insulators without moments, half of 62 measured slopes, all under 10 cm⁻¹ per GPa, were met within 0.4, and nine in ten within 1.1."}, "notes": ["A Grüneisen parameter is −d ln ν/d ln V, and a slope is that times the frequency over the bulk modulus, both at zero pressure and 0 K.", "In our tests, two codes' Grüneisen parameters differed by up to 0.15 for lines above 170 cm⁻¹, and mostly by up to 0.4 for those from 90 to 150, and none under 90 was compared. For a line near 90 cm⁻¹ that pressure softens fast, they were −5.9 and −4.4.", "Polar modes are taken at their transverse frequencies.", "The values leave out spin–orbit coupling.", "The remaining notes are on the crystal's structure and ground state.", "The gap in r²SCAN is typically 20 to 30% too narrow, by our tests."], "structure": {"cell": {"a": 6.532, "b": 5.856, "c": 5.329}, "sites": [["Mg", "4b", 0.249, 0.1658, 0], ["Sn", "2a", 0, 0.3462, 0.4962], ["Ge", "2a", 0, 0.6665, 0.9935], ["N", "2a", 0, 0.364, 0.1066], ["N", "2a", 0, 0.6693, 0.6445], ["N", "4b", 0.2337, 0.824, 0.1063]], "relaxed_in": "r²SCAN", "starting_structure": "a calculated one from the Alexandria database"}, "values": {"highest_mode_slope_cm-1_per_GPa": 5.6, "highest_mode_gruneisen_parameter": 1.13, "least_gruneisen_parameter_of_modes_from_50_cm-1": -0.7, "modes": [{"frequency_cm-1": 108, "symmetry": "A2", "allowed_in": "Raman", "gruneisen_parameter": -0.7, "slope_cm-1_per_GPa": -0.5, "kinetic_energy_and_motion": "Sn 65%, Ge 24%"}, {"frequency_cm-1": 133, "symmetry": "A1", "allowed_in": "Raman and infrared", "gruneisen_parameter": -0.1, "slope_cm-1_per_GPa": -0.1, "kinetic_energy_and_motion": "Sn 82%"}, {"frequency_cm-1": 146, "symmetry": "B2", "allowed_in": "Raman and infrared", "gruneisen_parameter": 0.2, "slope_cm-1_per_GPa": 0.2, "kinetic_energy_and_motion": "Sn 78%"}, {"frequency_cm-1": 181, "symmetry": "A1", "allowed_in": "Raman and infrared", "gruneisen_parameter": 0.12, "slope_cm-1_per_GPa": 0.1, "kinetic_energy_and_motion": "Ge 72%, N 16%"}, {"frequency_cm-1": 184, "symmetry": "A2", "allowed_in": "Raman", "gruneisen_parameter": -0.46, "slope_cm-1_per_GPa": -0.6, "kinetic_energy_and_motion": "Mg 67%, N 32%"}, {"frequency_cm-1": 206, "symmetry": "B1", "allowed_in": "Raman and infrared", "gruneisen_parameter": -0.05, "slope_cm-1_per_GPa": -0.1, "kinetic_energy_and_motion": "Mg 41%, Sn 38%, N 20%"}, {"frequency_cm-1": 208, "symmetry": "B2", "allowed_in": "Raman and infrared", "gruneisen_parameter": 0.3, "slope_cm-1_per_GPa": 0.4, "kinetic_energy_and_motion": "Ge 49%, Sn 28%"}, {"frequency_cm-1": 225, "symmetry": "B2", "allowed_in": "Raman and infrared", "gruneisen_parameter": 0.42, "slope_cm-1_per_GPa": 0.6, "kinetic_energy_and_motion": "Ge 51%, Sn 29%"}, {"frequency_cm-1": 229, "symmetry": "A1", "allowed_in": "Raman and infrared", "gruneisen_parameter": 0.41, "slope_cm-1_per_GPa": 0.6, "kinetic_energy_and_motion": "Sn 54%, Ge 24%"}, {"frequency_cm-1": 246, "symmetry": "A2", "allowed_in": "Raman", "gruneisen_parameter": 0.68, "slope_cm-1_per_GPa": 1.1, "kinetic_energy_and_motion": "Mg 82%, N 17%"}, {"frequency_cm-1": 260, "symmetry": "A2", "allowed_in": "Raman", "gruneisen_parameter": 0.95, "slope_cm-1_per_GPa": 1.7, "kinetic_energy_and_motion": "Ge 61%, Sn 24%"}, {"frequency_cm-1": 261, "symmetry": "B1", "allowed_in": "Raman and infrared", "gruneisen_parameter": 0.46, "slope_cm-1_per_GPa": 0.8, "kinetic_energy_and_motion": "Mg 54%, Ge 29%, N 15%"}, {"frequency_cm-1": 294, "symmetry": "A1", "allowed_in": "Raman and infrared", "gruneisen_parameter": 0.67, "slope_cm-1_per_GPa": 1.3, "kinetic_energy_and_motion": "Mg 54%, Ge 36%"}, {"frequency_cm-1": 308, "symmetry": "B1", "allowed_in": "Raman and infrared", "gruneisen_parameter": 0.71, "slope_cm-1_per_GPa": 1.5, "kinetic_energy_and_motion": "Mg 56%, Ge 24%"}, {"frequency_cm-1": 325, "symmetry": "A2", "allowed_in": "Raman", "gruneisen_parameter": 0.88, "slope_cm-1_per_GPa": 1.9, "kinetic_energy_and_motion": "Mg 87%"}, {"frequency_cm-1": 327, "symmetry": "B1", "allowed_in": "Raman and infrared", "gruneisen_parameter": 1.49, "slope_cm-1_per_GPa": 3.3, "kinetic_energy_and_motion": "Mg 78%"}, {"frequency_cm-1": 360, "symmetry": "B2", "allowed_in": "Raman and infrared", "gruneisen_parameter": 1.15, "slope_cm-1_per_GPa": 2.8, "kinetic_energy_and_motion": "Mg 65%, Ge 19%"}, {"frequency_cm-1": 364, "symmetry": "B2", "allowed_in": "Raman and infrared", "gruneisen_parameter": 1.0, "slope_cm-1_per_GPa": 2.5, "kinetic_energy_and_motion": "Mg 85%"}, {"frequency_cm-1": 377, "symmetry": "A1", "allowed_in": "Raman and infrared", "gruneisen_parameter": 1.32, "slope_cm-1_per_GPa": 3.4, "kinetic_energy_and_motion": "Mg 70%"}, {"frequency_cm-1": 382, "symmetry": "A1", "allowed_in": "Raman and infrared", "gruneisen_parameter": 1.01, "slope_cm-1_per_GPa": 2.6, "kinetic_energy_and_motion": "Mg 89%"}, {"frequency_cm-1": 390, "symmetry": "B2", "allowed_in": "Raman and infrared", "gruneisen_parameter": 1.13, "slope_cm-1_per_GPa": 3.0, "kinetic_energy_and_motion": "Mg 73%, Ge 16%"}, {"frequency_cm-1": 471, "symmetry": "B1", "allowed_in": "Raman and infrared", "gruneisen_parameter": 1.51, "slope_cm-1_per_GPa": 4.8, "kinetic_energy_and_motion": "N 96%"}, {"frequency_cm-1": 478, "symmetry": "A2", "allowed_in": "Raman", "gruneisen_parameter": 1.96, "slope_cm-1_per_GPa": 6.3, "kinetic_energy_and_motion": "N 77%, Mg 22%"}, {"frequency_cm-1": 482, "symmetry": "A1", "allowed_in": "Raman and infrared", "gruneisen_parameter": 1.96, "slope_cm-1_per_GPa": 6.4, "kinetic_energy_and_motion": "N 72%, Mg 25%"}, {"frequency_cm-1": 495, "symmetry": "B2", "allowed_in": "Raman and infrared", "gruneisen_parameter": 1.68, "slope_cm-1_per_GPa": 5.6, "kinetic_energy_and_motion": "N 81%, Mg 16%"}, {"frequency_cm-1": 509, "symmetry": "A2", "allowed_in": "Raman", "gruneisen_parameter": 1.61, "slope_cm-1_per_GPa": 5.5, "kinetic_energy_and_motion": "N 73%, Mg 26%"}, {"frequency_cm-1": 512, "symmetry": "B1", "allowed_in": "Raman and infrared", "gruneisen_parameter": 1.62, "slope_cm-1_per_GPa": 5.6, "kinetic_energy_and_motion": "N 71%, Mg 27%"}, {"frequency_cm-1": 544, "symmetry": "A2", "allowed_in": "Raman", "gruneisen_parameter": 1.52, "slope_cm-1_per_GPa": 5.6, "kinetic_energy_and_motion": "N 90%"}, {"frequency_cm-1": 552, "symmetry": "A1", "allowed_in": "Raman and infrared", "gruneisen_parameter": 1.33, "slope_cm-1_per_GPa": 5.0, "kinetic_energy_and_motion": "N 85%"}, {"frequency_cm-1": 558, "symmetry": "B1", "allowed_in": "Raman and infrared", "gruneisen_parameter": 1.45, "slope_cm-1_per_GPa": 5.5, "kinetic_energy_and_motion": "N 90%"}, {"frequency_cm-1": 559, "symmetry": "B2", "allowed_in": "Raman and infrared", "gruneisen_parameter": 1.3, "slope_cm-1_per_GPa": 4.9, "kinetic_energy_and_motion": "N 88%"}, {"frequency_cm-1": 570, "symmetry": "B1", "allowed_in": "Raman and infrared", "gruneisen_parameter": 1.52, "slope_cm-1_per_GPa": 5.9, "kinetic_energy_and_motion": "N 83%, Mg 16%"}, {"frequency_cm-1": 578, "symmetry": "B2", "allowed_in": "Raman and infrared", "gruneisen_parameter": 1.4, "slope_cm-1_per_GPa": 5.5, "kinetic_energy_and_motion": "N 85%"}, {"frequency_cm-1": 592, "symmetry": "A1", "allowed_in": "Raman and infrared", "gruneisen_parameter": 1.27, "slope_cm-1_per_GPa": 5.1, "kinetic_energy_and_motion": "N 93%"}, {"frequency_cm-1": 592, "symmetry": "A2", "allowed_in": "Raman", "gruneisen_parameter": 1.3, "slope_cm-1_per_GPa": 5.2, "kinetic_energy_and_motion": "N 85%"}, {"frequency_cm-1": 623, "symmetry": "B1", "allowed_in": "Raman and infrared", "gruneisen_parameter": 1.56, "slope_cm-1_per_GPa": 6.6, "kinetic_energy_and_motion": "N 90%; stretches Ge–N"}, {"frequency_cm-1": 623, "symmetry": "A1", "allowed_in": "Raman and infrared", "gruneisen_parameter": 1.21, "slope_cm-1_per_GPa": 5.1, "kinetic_energy_and_motion": "N 90%"}, {"frequency_cm-1": 627, "symmetry": "A2", "allowed_in": "Raman", "gruneisen_parameter": 1.54, "slope_cm-1_per_GPa": 6.5, "kinetic_energy_and_motion": "N 91%; stretches Ge–N"}, {"frequency_cm-1": 631, "symmetry": "B2", "allowed_in": "Raman and infrared", "gruneisen_parameter": 1.12, "slope_cm-1_per_GPa": 4.8, "kinetic_energy_and_motion": "N 93%"}, {"frequency_cm-1": 662, "symmetry": "A1", "allowed_in": "Raman and infrared", "gruneisen_parameter": 1.33, "slope_cm-1_per_GPa": 6.0, "kinetic_energy_and_motion": "N 94%; stretches Ge–N"}, {"frequency_cm-1": 679, "symmetry": "B2", "allowed_in": "Raman and infrared", "gruneisen_parameter": 1.18, "slope_cm-1_per_GPa": 5.4, "kinetic_energy_and_motion": "N 92%; stretches Ge–N"}, {"frequency_cm-1": 692, "symmetry": "A1", "allowed_in": "Raman and infrared", "gruneisen_parameter": 1.16, "slope_cm-1_per_GPa": 5.4, "kinetic_energy_and_motion": "N 96%; stretches Ge–N"}, {"frequency_cm-1": 704, "symmetry": "B2", "allowed_in": "Raman and infrared", "gruneisen_parameter": 1.18, "slope_cm-1_per_GPa": 5.6, "kinetic_energy_and_motion": "N 92%; stretches Ge–N"}, {"frequency_cm-1": 706, "symmetry": "A1", "allowed_in": "Raman and infrared", "gruneisen_parameter": 1.08, "slope_cm-1_per_GPa": 5.2, "kinetic_energy_and_motion": "N 97%; stretches Ge–N"}, {"frequency_cm-1": 729, "symmetry": "B2", "allowed_in": "Raman and infrared", "gruneisen_parameter": 1.13, "slope_cm-1_per_GPa": 5.6, "kinetic_energy_and_motion": "N 96%; stretches Ge–N"}], "bulk_modulus_GPa": 148, "percent_change_of_axes_for_1_percent_of_volume": {"a": 0.31, "b": 0.34, "c": 0.35}}, "ground_state": {"method": "r²SCAN", "program": "dft", "energy_above_hull_meV_per_atom": 19, "magnetic_order": "none"}, "notes_on_the_results": {"notes": ["A separate calculation of its harmonic spectrum, by frozen waves, found no imaginary mode at its own wavevectors."]}, "run_times": {"this_property": ["r²SCAN relaxation in a fixed cell, 6 runs (16 atoms, 200 k-points): from 12 s (2 steps) to 31 s (5 steps) on 16 vCPUs (AMD EPYC), summing to 1.9 min.", "r²SCAN DFPT Γ-point phonons with their ground state, 3 runs (16 atoms, 72 k-points): 33 to 41 s each on 16 vCPUs (AMD EPYC), summing to 1.9 min.", "Together these used 61 vCPU-minutes."]}}